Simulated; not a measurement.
{"formula": "Co2Ni3Cu", "space_group": "P-3m1", "property": "relaxed structure and formation energy", "method": {"name": "r²SCAN", "program": "dft", "known_error": "On magnetic metals in our tests, it missed measured formation enthalpies by 0.08 eV per atom and volumes by 2% on average. Its competing phases and elements may have used any of our builds. Put on one zero, their energies agreed within 0.13 meV per atom in nine of ten, but about one magnetic run in fifty ended in another state."}, "notes": ["A learned potential took the relaxation's first steps, and DFT finished it. No distortion of lower symmetry was looked for, except any that an order of spins or orbitals brings, so the crystal may be unstable against one.", "The hull is built from a list of measured and predicted phases of these elements, in the same method. Most of those were relaxed by a learned potential and then loosely by DFT, which in a few left the potential's cell as it was.", "In our tests the cohesive energies of 22 transition metals missed by 0.4 eV per atom on average, and a compound carries its elements' errors in proportion.", "The states at the Fermi level are averaged over about 0.1 eV.", "A label such as Co1 counts that element's sites, in the structure's order.", "The formation energy is relative to ferromagnetic fcc Co (lower in r²SCAN than its usual form), ferromagnetic fcc Ni and fcc Cu.", "Our list of phases has no other structure of this formula, so none was compared.", "r²SCAN puts the magnetic metals Cr, Fe and Co too low in energy beside many of their compounds, so one that has been made can seem unstable, most of all where that element is among its competing phases. In our tests, the formation energies of CoSb, Co₂P, Zr₂Co, HfCo₂, FeGe, FeSi and Cr₃Si lay about 0.1 to 0.2 eV per atom above measured ones, but those of Pt's alloys with Cr or Fe (CrPt₃, FePt, FePt₃ and Fe₃Pt) lay about as far below.", "r²SCAN can give a metal moments that are too large, or that the real one lacks, and can choose the wrong order."], "structure": {"cell": {"a": 4.944, "c": 6.094}, "sites": [["Co", "1a", 0, 0, 0], ["Co", "3e", 0.5, 0, 0], ["Ni", "6i", 0.1652, 0.8348, 0.3302], ["Cu", "2d", "1/3", "2/3", 0.6611]], "relaxed_in": "r²SCAN", "before_relaxation": {"source": "a calculated one from the Alexandria database", "space_group": "P-3m1", "cell": {"a": 4.995, "c": 6.144}, "sites": [["Co", "1a", 0, 0, 0], ["Co", "3e", 0.5, 0, 0], ["Ni", "6i", 0.1656, 0.8344, 0.3292], ["Cu", "2d", "1/3", "2/3", 0.6636]]}}, "values": {"formation_energy_eV_per_atom": 0.054, "energy_above_hull_meV_per_atom": 70, "cohesive_energy_eV_per_atom": 4.5, "band_gap_eV": 0.0, "states_at_fermi_level_per_eV_per_atom": 0.85, "unenhanced_sommerfeld_coefficient_mJ_per_K2_per_mol_of_atoms": 1.99, "density_g_per_cm3": 9.2, "volume_Å3_per_atom": 10.75, "magnetic_order": "ferromagnetic", "kind_of_order_is_decided_in_this_method": true, "net_moment_μB_per_formula_unit": 5.69, "dimensions_of_bonding": 3, "is_polar": false, "nearest_neighbours_Å": {"Ni–Ni": 2.45, "Co–Ni": 2.46, "Ni–Cu": 2.47}, "neighbours": {"Co1": "6 Ni at 2.46 Å and 6 Co at 2.47 Å [cuboctahedron]", "Co2": "4 Ni at 2.47 Å, 6 Co at 2.47 Å and 2 Cu at 2.51 Å [cuboctahedron]", "Ni": "6 Ni (2 at 2.45, 2 at 2.49 and 2 at 2.51 Å), 3 Co (1 at 2.46 and 2 at 2.47 Å) and 3 Cu (2 at 2.47 and 1 at 2.48 Å) [cuboctahedron]", "Cu": "9 Ni (6 at 2.47 and 3 at 2.48 Å) and 3 Co at 2.51 Å [cuboctahedron]"}, "shortest_distances_of_other_pairs_Å": {"Cu–Cu": 3.46}, "lowest_mixture_of_other_formulas": [{"formula": "CoNi", "space_group": "Pmma", "share_of_atoms": 0.619, "formation_energy_eV_per_atom": -0.024, "structure_is_from": "our own calculations"}, {"formula": "CoNi8", "space_group": "I4/mmm", "share_of_atoms": 0.214, "formation_energy_eV_per_atom": -0.007, "structure_is_from": "Alexandria"}, {"formula": "Cu", "share_of_atoms": 0.167}], "energy_above_that_mixture_meV_per_atom": 70}, "run_times": {"relaxation_and_ground_state": ["The learned potential PET-OMat, first guess at the structure, which DFT may not use (12 atoms): 7 s on 4 vCPUs (Intel Xeon).", "r²SCAN single point, 6 runs (12 atoms): from 11 s (288 k-points, light settings) to 38 s (288 k-points, spin-polarised, light settings) on 4 vCPUs (Intel Xeon), summing to 2.7 min.", "r²SCAN single point, 11 runs (spin-polarised): from 17 s to 3.8 min (both of those: 24 atoms, 144 k-points, light settings) on 16 vCPUs, summing to 14 min.", "r²SCAN relaxation, 6 runs (spin-polarised): from 8 s (12 atoms, 288 k-points, 6 steps) to 88 s (24 atoms, 144 k-points, 10 steps) on 16 vCPUs, summing to 5.8 min.", "r²SCAN single point with band energies (12 atoms, 800 k-points, bands at 195 k-points, spin-polarised): 16 s on 16 vCPUs (AMD EPYC).", "Together these used 5.6 vCPU-hours."]}}